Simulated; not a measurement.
{"series": "In on the Al site of amorphous Al₂O₃ in a stack of amorphous Al₂O₃ on amorphous InGaZn₄O₇, by its depth at interface 1, amorphous InGaZn₄O₇ under amorphous Al₂O₃", "what_changes": "its depth, and with it the local bonds and strain, and the potential of any built-in field, which in a glass is an accident of this small cell", "about": "These values are gathered from the members' own records, and the series may have further members that aren't given here. A pair of members is compared in the methods that have both. The methods disagree on it if two put it in opposite orders, each by more than any stated margin, and it's otherwise too close to tell if one is within that margin. Signs are counted likewise. A percentage is null where the mean size is within the margin. Agreement between methods doesn't show that they're right.", "quantities": [{"quantity": "the formation energy of charge 0, in eV, with atoms exchanged with their elements", "methods_and_checks": ["Plane-wave PAW DFT, with waves that fade out about a cutoff of 510 eV and end at 561, the one k-point (¼, ¼, ¼) and 0.01 eV of Gaussian smearing. The meta-GGA r²SCAN and the screened hybrid HSE06 each relaxed all the atoms, at a fixed lattice. Each cell is a periodic stack of 200 to 350 atoms or so, and a charge's images are corrected for in a model of layered dielectrics. Each charge has the lowest form that a search found near that site with the charge kept at the defect. Where a level lies outside the stack's gap, one of its charges is only metastable, and may lie several eV over a form that gives its carrier to the bands. A layer's band edges are calculated apart, in the same functional on a k-mesh, and lined up by the potential at its inner atoms. They are the bulk material's, and lack a thin layer's confinement, though a monolayer's are those of the lone sheet. A crystal's have r²SCAN's shift from spin–orbit coupling, which nothing else has, and a glass's lie in the tails of its bands. Against 10 measured levels of dangling bonds at Si and SiC under SiO₂, HSE06 was 0.58 eV off on average (28% of the gap). That failed our check, as it did no better between like cases than predicting no change. On Si its +1/0 levels were on average 0.31 eV too low (28%), and its 0/−1 levels 0.13 eV too high (12%). On SiC those of a C adatom over a second-layer C, which may not be the measured centre, were 2.01 eV too high (62%). Against 46 measured levels of main-group defects in bulk crystals, placed in the middle of such stacks' channels, HSE06 gave a value for 43, and was 0.13 eV off on average (7% of the gap). That missed our marks, but beat predicting no change between like cases. Against 24 measured levels of transition metals placed likewise, HSE06 was 0.18 eV off on average (13% of the gap). That passed our check. Against 9 measured levels in insulators, which are less surely assigned, HSE06 gave a value for 7, and was 0.54 eV off on average (8% of the insulator's calculated gap), mostly too low. That missed our marks, but beat predicting no change between like cases. Against 36 measured valence offsets at insulators, HSE06 was 0.73 eV off on average (36% of their size), mostly too low. That missed our marks, but beat predicting no change between like cases. HSE06's isotropic hyperfine couplings were a median of 22% from 9 measured ones. That missed our marks, but beat predicting no change between like cases."], "members": [{"member": "0.2 Å into the amorphous InGaZn₄O₇ from interface 1, amorphous InGaZn₄O₇ under amorphous Al₂O₃ (at Al146, which was bonded to five O)", "HSE06": 3.8, "HISS": 3.8, "r²SCAN": 3.64}, {"member": "0.9 Å into the amorphous Al₂O₃ from interface 1, amorphous InGaZn₄O₇ under amorphous Al₂O₃ (at Al163, which was bonded to four O)", "note": "A cell of twice the area moves HSE06's energy of charge +1 by +0.29 eV, so the values aren't converged to better than that. In a cell of twice the area, charge +1 relaxed to other bonds, which is part of its change there.", "HSE06": 4.38, "HISS": 4.41, "r²SCAN": 4.29}, {"member": "2.1 Å into the amorphous Al₂O₃ from interface 1, amorphous InGaZn₄O₇ under amorphous Al₂O₃ (at Al192, which was bonded to four O)", "HSE06": 4.3, "HISS": 4.43, "r²SCAN": 4.11}, {"member": "5.3 Å into the amorphous Al₂O₃ from interface 1, amorphous InGaZn₄O₇ under amorphous Al₂O₃ (at Al160, which was bonded to four O)", "HSE06": 4.36, "HISS": 4.48, "r²SCAN": 4.2}], "agreement": {"margin": 0.05, "all methods": {"on_each_member's_sign": {"agree": 4, "disagree": 0}, "on_each_pair's_order": {"agree": 3, "disagree": 1, "too_close_to_tell": 2}}, "HISS against HSE06": {"on_each_member's_sign": {"agree": 4, "disagree": 0}, "on_each_pair's_order": {"agree": 3, "disagree": 0, "too_close_to_tell": 3}, "mean_difference": 0.07, "mean_absolute_difference_as_percent_of_the_mean_size": 1.7, "mean_absolute_difference_in_changes_between_members_as_percent_of_their_mean_size": 26.7}, "r²SCAN against HSE06": {"on_each_member's_sign": {"agree": 4, "disagree": 0}, "on_each_pair's_order": {"agree": 5, "disagree": 0, "too_close_to_tell": 1}, "mean_difference": -0.15, "mean_absolute_difference_as_percent_of_the_mean_size": 3.6, "mean_absolute_difference_in_changes_between_members_as_percent_of_their_mean_size": 16.7}}}]}